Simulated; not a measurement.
{"formula": "HfZrSb", "space_group": "Pnma", "property": "orbital make-up of the electronic states", "method": {"name": "r²SCAN, with Löwdin's projections of the states", "program": "our DFT code", "known_error": "In our tests on 61 crystals, our DFT code and VASP agreed within 0.05 eV on a centre and 1 point on a share nine times in ten, but another choice of orbitals often changes a share by 10 to 60% of itself, and typically moves a centre by 0.1 eV, or by 0.3 for an early metal's d and 0.7 for a metal's p."}, "notes": ["Our DFT code projects the states on free atoms' orbitals, made orthogonal by Löwdin's method, and our own script averages over energy, so counts and shares are approximate.", "A shell's centre is the mean energy of the middle 80% of its filled states, over all its element's atoms, and its marks are the means around their 10% and 90% points. Its count includes its share of the bonds, so a formally empty shell has one too.", "Energies are from the Fermi level, and states are counted down to −17 eV. A shell may have gaps between its marks, so its centre is a mean and needn't be a level. Weight in a distant band can pull a mark far out, and the centre too.", "Densities of states are of both spins, and are converged to about 5%, except beside narrow peaks and in dips. Those at the Fermi level are averaged over about 0.1 eV, so beside a steep edge they take in its tail.", "The rest of the states lies in shells that aren't named, such as most elements' outer s, or in no orbital, as between the atoms. Most metals' empty p shells aren't projected on, so their neighbours' counts and shares take in part of that weight.", "These states are calculated without spin–orbit coupling, which would split Hf 5d and Sb 5p."], "structure": {"cell": {"a": 7.433, "b": 3.894, "c": 9.239}, "sites": [["Hf", "4c", 0.1314, 0.25, 0.0659], ["Zr", "4c", 0.0567, 0.25, 0.6744], ["Sb", "4c", 0.2395, 0.25, 0.3659]], "relaxed_in": "r²SCAN", "starting_structure": "a calculated one from the Alexandria database"}, "values": {"filled_shells": {"Hf 5d": {"electrons_per_atom": 3.3, "centre_eV": -1.68, "lower_mark_eV": -5.7, "upper_mark_eV": -0.2}, "Zr 4d": {"electrons_per_atom": 3.2, "centre_eV": -1.72, "lower_mark_eV": -5.3, "upper_mark_eV": -0.3}, "Sb 5s": {"electrons_per_atom": 1.4, "centre_eV": -10.35, "lower_mark_eV": -11.0, "upper_mark_eV": -8.5}, "Sb 5p": {"electrons_per_atom": 3.6, "centre_eV": -3.77, "lower_mark_eV": -5.3, "upper_mark_eV": -2.1}}, "states_at_the_fermi_level_per_eV_per_atom": 0.75, "mean_states_per_eV_per_atom_in_ranges_from_the_fermi_level": {"−1.5 to 0 eV": 1.04, "−0.3 to 0 eV": 0.92, "0 to 0.3 eV": 0.5, "0 to 1.5 eV": 0.47}, "shares_at_the_fermi_level_percent": {"Hf 5d": 52, "Zr 4d": 36, "Sb 5p": 4, "the rest": 7}, "states_at_the_fermi_level_per_eV_per_atom_of_its_element": {"Hf 5d": 1.17, "Zr 4d": 0.81, "Sb 5s": 0.011, "Sb 5p": 0.094}}, "ground_state": {"method": "r²SCAN", "program": "our DFT code", "energy_above_hull_meV_per_atom": 3, "magnetic_order": "none"}, "notes_on_the_results": {"notes": ["Within 1.5 eV of the Fermi level the density of states, per eV and atom and averaged over about 0.1 eV, is highest (1.32) at −1.25 eV. It stays above half of that from −1.53 to +0.08 eV, which reaches beyond those 1.5 eV. Within 1.5 eV of the Fermi level it is lowest (0.32) at +0.35 eV."]}, "run_times": {"this_property": ["Our DFT code, r²SCAN single point with density of states (12 atoms, 180 k-points, 1,071-point k-mesh for the density of states): 47 s on 16 vCPUs (AMD EPYC)."]}}